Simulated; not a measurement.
{"formula": "Sr7Zr(BO3)6", "space_group": "R-3", "property": "point defect", "of": {"defect": "B vacancy"}, "method": {"name": "HSE06 supercell at one k-point, with the atoms held where r²SCAN left them after a search in PBEsol, and corrected for its size", "program": "VASP 6.6.1, with our DFT code for the band gap and the permittivities, and pydefect 0.10.1 for the correction"}, "notes": ["Charges from +3 to −3 were calculated, in a supercell of 64 atoms whose images lie 9.6 Å apart. There, at one mean-value k-point, away from Γ, VASP relaxed 44 defect structures with PBEsol, and then, with r²SCAN, the best at each charge that the defect held. A relaxation stops, often at its first step in the second functional, once it is predicted to gain under 4 meV more in the first or 8 meV in the second, and that gain is counted. One that runs out of steps may have up to 50 meV left. The size correction (after Kumagai and Oba) uses a static permittivity of 10.5 to 11.0 by axis.", "VASP then ran HSE06 on six of the defect's structures and on the perfect cell, with the atoms held. Those are the states that were stable in r²SCAN or might become so, and the hybrid hasn't tested any other charge. The valence-band top is the perfect cell's highest level, moved by r²SCAN's step from its k-point to the true top, and the gap of 5.9 eV is HSE06's by our DFT code.", "Only the nearest neighbours are listed, so longer bonds may be left out.", "The remaining notes are on the crystal's structure and ground state.", "The gap in r²SCAN is typically 20 to 30% too narrow, by our tests."], "caution": "Some of these results are doubtful; see the notes after them.", "values": {"host_band_gap_eV": 5.86, "stable_charges": [2, 1, 0, -1, -3], "transition_levels": [{"charges": "+2/+1", "above_valence_band_eV": 0.61, "below_conduction_band_eV": 5.25}, {"charges": "+1/0", "above_valence_band_eV": 1.45, "below_conduction_band_eV": 4.41}, {"charges": "0/-1", "above_valence_band_eV": 2.44, "below_conduction_band_eV": 3.42}, {"charges": "-1/-3", "above_valence_band_eV": 3.37, "below_conduction_band_eV": 2.5}]}, "structure": {"cell": {"a": 12.511, "c": 9.448}, "sites": [["Sr", "3a", 0, 0, 0], ["Sr", "18f", 0.0415, 0.4618, 0.3177], ["Zr", "3b", 0, 0, 0.5], ["B", "18f", 0.055, 0.1997, 0.2426], ["O", "18f", 0.0093, 0.7441, 0.7973], ["O", "18f", 0.0423, 0.1575, 0.3837], ["O", "18f", 0.0501, 0.8678, 0.1564]], "relaxed_in": "r²SCAN", "starting_structure": "a calculated one from the Materials Cloud three-dimensional crystals database, as copied in the data set Massive Atomic Diversity"}, "ground_state": {"method": "r²SCAN", "program": "our DFT code", "energy_above_hull_meV_per_atom": 0, "magnetic_order": "none"}, "notes_on_the_results": {"notes": ["As the Fermi level rises through the gap, the defect's charge goes from +2 to +1, then 0, then −1, then −3. (+2/+1) lies 0.61 eV above the valence-band top and 5.25 eV below the conduction-band bottom. (+1/0) lies 1.45 eV above the valence-band top and 4.41 eV below the conduction-band bottom. (0/−1) lies 2.44 eV above the valence-band top and 3.42 eV below the conduction-band bottom. (−1/−3) lies 3.37 eV above the valence-band top and 2.50 eV below the conduction-band bottom. It takes more than one electron at once (negative U), and there the charge −2 lies 0.31 eV higher.", "Counting from the valence-band top, the study from r²SCAN's energies, in the same gap, has (+2/+1) at 0.65 eV; (+1/0) at 1.41 eV; (0/−1) at 2.37 eV; (−1/−3) at 3.19 eV.", "At a charge of −3, one O atom nearby moves 1.0 Å away from the site, and then has 4 Sr at 2.33 to 2.41 Å, 1 B at 2.69 Å and 1 O at 2.82 Å, while 2 other O atoms move 0.6 Å. At a charge of −1, its 3 nearest O (at first 1.36 to 1.41 Å away) move by up to 0.4 Å outwards and 0.3 Å inwards, and two O have formed a bond of 1.51 Å. At a charge of 0, with one unpaired electron and 97% of the atoms' spin on two O, its 3 nearest O (at first 1.36 to 1.41 Å away) move by up to 0.2 Å outwards and 0.3 Å inwards, and two O have formed a bond of 1.34 Å. At a charge of +1, one O atom nearby moves 1.0 Å towards the site, and then has 2 O at 1.44 to 1.47 Å, while one other O atom moves 0.7 Å. At a charge of +2, with one unpaired electron and 97% of the atoms' spin on three O, one O atom nearby moves 1.1 Å, into the empty site, and then has 2 O at 1.34 to 1.39 Å, while one other O atom moves 0.8 Å.", "At a charge of +2, HSE06 leaves a force of 1.2 eV/Å, net of any in the perfect cell, on an atom, so that state might gain up to some tenths of an eV by relaxing.", "At a charge of −1 at least one starting structure didn't settle, or rearranged the whole cell, and is left out. At a charge of −1 or above, the vacancy's holes can bond the anions around it in many ways. So further starting structures brought those anions together, or moved one towards the empty site. The most promising new structures, if any, were also relaxed in r²SCAN, and count where it finds them clearly lower. A still lower one isn't ruled out.", "In the study in r²SCAN, the last hole at a charge of +2 is bound hardly more deeply, if at all, than one that traps itself in the perfect crystal, which gains 1.04 eV with its self-interaction avoided. So it may belong or pass to the host, and that charge may not be stable. HSE06 often makes so wide a gap too narrow, by a few tenths of an eV or, in the widest, by over 2 eV, so levels may lie further from one edge or both than is given, and one just inside the true gap may be missed."], "on_the_method": {"known_error": "This sort of defect wasn't checked systematically, but donors' levels deeper than 0.1 eV were 0.3 eV from measured ones on average, and anion vacancies' 0.5 eV."}}, "run_times": {"this_property": ["Our DFT code, r²SCAN single point (32 atoms, 3×3×3 k-mesh): 14 s on 4 vCPUs (AMD EPYC).", "Our DFT code, HSE06 single point with band energies (32 atoms, 3×3×3 k-mesh, bands at 1 k-point): 97 s on 16 vCPUs (AMD EPYC).", "Our DFT code, r²SCAN single point with band energies (32 atoms, 54 k-points, bands at 4 k-points): 9 s on 16 vCPUs (AMD EPYC).", "Our DFT code, r²SCAN DFPT Γ-point phonons, permittivity and Born charges with their ground state (32 atoms, 3×3×3 k-mesh, further k-points of its own for the field's response): 60 s on 16 vCPUs (AMD EPYC).", "pydefect, finite-size charge corrections, 50 runs: 1 to 3 s each on 4 vCPUs, summing to 1.9 min.", "Its runs, timed or not, include those on the perfect crystal, and the semilocal search for the defect's structures."]}}